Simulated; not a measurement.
{"material": "amorphous Si₄₅N₃₉C₁₆ at 2.666 g/cm³", "nominal_atomic_percent": {"C": 16.0, "N": 39.0, "Si": 45.0}, "how_its_cells_were_made": "Learned potentials (NEPs) cooled 6 melts of about 100 atoms (starting temperature 4000 to 4600 K) at 8.8 to 41 K/ps, at the stated density. Of several coolings of each, the amorphous one of lowest energy was annealed by the learned potential PET-MAD. The amorphous ones were 1 from NEP89 and 5 from the NEP fitted to PBEsol. VASP, in r²SCAN+rVV10 without spin, then relaxed each glass's atoms at 0 K. Springs hindered gas molecules from forming while it was hot. The density is an input. So fast a quench leaves far more dangling bonds than a real film has, and the composition may really crystallise or unmix.", "cell": "Number 3 of 6. One cell's values scatter about the glass's.", "atoms_in_the_cell": {"C": 16, "N": 38, "Si": 44}, "structure": {"method": "A learned potential's quench, last relaxed in r²SCAN+rVV10 by our DFT code.", "cubic_cell_side_angstrom": 10.688, "positions_angstrom": {"C": [[7.81, 10.23, 2.03], [4.83, 4.62, 1.29], [3.46, 7.76, 5.2], [0.51, 0.68, 4.45], [1.32, 6.49, 0.02], [3.12, 4.71, 4.44], [10.27, 0.92, 9.55], [10.2, 4.14, 2.38], [4.05, 2.81, 6.38], [8.66, 5.41, 10.43], [10.08, 7.18, 8.35], [1.51, 1.36, 5.37], [0.49, 6.54, 5.82], [8.35, 4.85, 7.25], [9.17, 1.4, 6.75], [2.33, 9.56, 10.62]], "N": [[8.72, 2.32, 1.0], [5.73, 3.41, 4.04], [8.54, 9.71, 7.83], [4.28, 7.21, 10.08], [3.57, 10.41, 6.82], [8.74, 5.26, 4.6], [5.93, 5.22, 9.17], [8.17, 10.26, 5.14], [6.21, 1.79, 2.18], [5.14, 9.97, 1.41], [5.87, 5.69, 5.55], [4.2, 7.87, 2.18], [1.26, 1.34, 1.5], [2.37, 7.91, 8.03], [2.08, 1.79, 8.28], [9.22, 7.91, 0.55], [0.77, 3.41, 10.43], [3.45, 2.38, 3.29], [9.17, 8.02, 3.55], [7.87, 2.81, 8.92], [3.16, 4.28, 9.34], [2.08, 4.43, 1.58], [7.95, 7.5, 6.16], [4.94, 2.59, 9.19], [2.65, 9.87, 2.86], [10.56, 3.74, 7.93], [0.69, 9.9, 7.31], [10.6, 5.54, 2.73], [1.85, 7.05, 3.23], [7.21, 7.51, 9.12], [0.03, 9.91, 1.76], [5.09, 7.76, 7.27], [7.63, 4.33, 2.33], [6.48, 7.35, 1.25], [6.24, 0.86, 7.23], [6.98, 0.78, 10.12], [6.26, 8.29, 4.17], [8.59, 2.12, 3.9]], "Si": [[9.47, 0.92, 4.94], [8.38, 7.99, 7.86], [4.82, 4.29, 5.24], [10.17, 6.79, 10.21], [7.75, 7.09, 0.11], [9.97, 0.03, 7.91], [5.05, 1.8, 3.73], [10.21, 5.48, 7.32], [7.63, 4.73, 8.99], [9.01, 3.09, 7.45], [0.76, 8.06, 7.34], [0.8, 3.0, 1.45], [6.43, 0.27, 1.01], [6.34, 1.7, 8.79], [1.94, 0.5, 6.93], [2.59, 7.92, 9.82], [7.62, 5.76, 5.84], [3.46, 2.85, 8.22], [8.82, 4.12, 1.11], [7.77, 0.15, 6.72], [6.11, 3.7, 2.36], [1.3, 6.1, 1.93], [5.29, 7.35, 5.48], [4.88, 6.69, 1.02], [2.19, 6.31, 4.85], [1.9, 4.69, 10.44], [9.94, 6.48, 4.11], [3.42, 4.06, 2.66], [7.94, 8.6, 4.7], [4.74, 1.0, 6.23], [3.01, 8.29, 3.46], [4.77, 4.17, 10.01], [8.58, 1.59, 10.16], [8.77, 3.85, 3.58], [9.28, 9.0, 1.95], [0.81, 0.0, 0.35], [0.63, 2.48, 8.99], [2.65, 2.72, 4.96], [5.95, 8.65, 2.4], [1.1, 0.13, 2.87], [3.46, 9.56, 1.34], [8.03, 1.39, 2.44], [5.55, 6.99, 8.81], [3.58, 8.6, 6.93]]}}, "density": {"method": "It's an input.", "g_per_cm3": 2.67}, "pressure": {"method": "The static pressure at that density, in r²SCAN+rVV10 by our DFT code.", "known_error": "It was within 1.5 GPa of VASP's in 19 films. It depends on the quench, and isn't a prediction of a deposited film's stress.", "caution": "Some of these results are doubtful; see the notes after them.", "gpa": -13.0, "notes_on_the_results": {"caution": ["At this density the quenched network is strongly stretched, so the values below aren't those of a film that is free of stress."]}}, "thermal_conductivity": {"method": "Calculated by the harmonic theory of Allen and Feldman, in r²SCAN+rVV10 without spin, by our plane-wave PAW DFT code. That relaxed the cell's atoms again at its volume, to 0.003 eV/Å, and found its force constants by perturbation theory, at 500 eV and the k-point (¼, ¼, ¼). They were interpolated to 4×4×4 wavevectors, with the long-ranged forces of the Born charges. A mode's diffusivity sums its couplings to the others by the heat flux, and we gave that sum's delta function a Gaussian's standard deviation of 1.8 meV, which is four spacings of the lower half of the modes. The modes have Bose–Einstein statistics, and the structure is frozen at every temperature. Anharmonicity, the long free paths of sound waves, any electrons' heat and a film's interfaces are left out.", "known_error": "It failed its check, and can read far too low. For 17 films of silicon nitride, silicon and carbon at room temperature, it gave a median 0.7 of the measured value, and 0.4 to 1.0 for eight in ten. It told them apart no better than one constant does. Hydrogenated silicon came out at a third of the measured value, and a bulk diamond-like carbon at under a tenth. Three carbon films read 0.8 to 1.5 at room temperature, and 0.4 to 0.9 at 100 K.", "cautions": ["Some of these results are doubtful; see the notes after them."], "at_300_k_w_per_m_k": 1.35, "along_x_y_and_z_at_300_k_w_per_m_k": [1.47, 1.27, 1.3], "by_temperature_w_per_m_k": {"100 K": 0.516, "150 K": 0.823, "200 K": 1.05, "250 K": 1.22, "300 K": 1.35, "400 K": 1.51, "500 K": 1.6, "600 K": 1.66}, "notes_on_the_results": {"cautions": ["In this cell, halving or doubling the Gaussian changes the value at 300 K by 11%.", "In this cell, halving or doubling the Gaussian changes the value at 100 K by 24%."]}}, "dielectric_response": {"method": "Perturbation theory in r²SCAN+rVV10 by our DFT code, on a shifted 2×2×2 mesh, with the ions' part from the harmonic modes at Γ. One soft mode can dominate that part in a cell.", "known_error": "These weren't checked against measurements, and defect levels in a quenched cell's gap can inflate them. In 16 cells the electronic constant was a median 7% above that of a method in VASP, and the static one 11%.", "electronic_dielectric_constant": 5.21, "static_dielectric_constant": 10.6, "mean_born_charges_e": {"C": -2.16, "N": -2.65, "Si": 3.08}}, "run_times": ["r²SCAN+rVV10 relaxation, perturbation theory with a field and Allen–Feldman sums in our DFT code (98 atoms): 618 s on 16 vCPUs (AMD EPYC)."]}